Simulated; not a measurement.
{"formula": "Rb2KAg3As2", "space_group": "R-3m", "property": "orbital make-up of the electronic states", "method": {"name": "r²SCAN+rVV10, with Löwdin's projections of the states", "program": "our DFT code", "known_error": "In our tests on 61 crystals, our DFT code and VASP agreed within 0.05 eV on a centre and 1 point on a share nine times in ten, but another choice of orbitals often changes a share by 10 to 60% of itself, and typically moves a centre by 0.1 eV, or by 0.3 for an early metal's d and 0.7 for a metal's p."}, "notes": ["Our DFT code projects the states on free atoms' orbitals, made orthogonal by Löwdin's method, and our own script averages over energy, so counts and shares are approximate.", "A shell's centre is the mean energy of the middle 80% of its filled states, over all its element's atoms, and its marks are the means around their 10% and 90% points. Its count includes its share of the bonds, so a formally empty shell has one too.", "The shares of the highest filled and the lowest empty state are means over any states that are degenerate with them. Those within 0.3 eV can differ, since a flatter band nearby can outweigh that state.", "These states are calculated without spin–orbit coupling, which would split Rb 4p.", "The remaining notes are on the crystal's structure and ground state.", "The gap in r²SCAN+rVV10 is typically 20 to 30% too narrow, by our tests."], "caution": "Some of these results are doubtful; see the notes after them.", "values": {"filled_shells": {"Rb 4p": {"electrons_per_atom": 6.0, "centre_eV": -11.35, "lower_mark_eV": -11.6, "upper_mark_eV": -11.0}, "K 3p": {"electrons_per_atom": 6.0, "centre_eV": -14.91, "lower_mark_eV": -14.9, "upper_mark_eV": -14.9}, "Ag 4d": {"electrons_per_atom": 9.8, "centre_eV": -3.88, "lower_mark_eV": -4.6, "upper_mark_eV": -3.0}, "As 4s": {"electrons_per_atom": 1.8, "centre_eV": -9.6, "lower_mark_eV": -10.7, "upper_mark_eV": -5.6}, "As 4p": {"electrons_per_atom": 4.4, "centre_eV": -1.2, "lower_mark_eV": -4.2, "upper_mark_eV": -0.2}}, "shares_within_0.3_eV_of_the_valence_band_top_percent": {"As 4p": 72, "Ag 4d": 15, "the rest": 14}, "shares_within_0.3_eV_of_the_conduction_band_bottom_percent": {"As 4p": 13, "As 4s": 4, "Ag 4d": 1, "the rest": 82}, "shares_of_the_highest_filled_state_percent": {"As 4p": 53, "Ag 4d": 25, "the rest": 22}, "shares_of_the_lowest_empty_state_percent": {"As 4p": 17, "As 4s": 5, "the rest": 78}}, "structure": {"cell": {"a": 6.077, "c": 21.547}, "sites": [["Rb", "6c", 0, 0, 0.4093], ["K", "3a", 0, 0, 0], ["Ag", "9d", 0.5, 0, 0.5], ["As", "6c", 0, 0, 0.2525]], "relaxed_in": "r²SCAN+rVV10", "starting_structure": "a calculated one from the Open Quantum Materials Database"}, "ground_state": {"method": "r²SCAN+rVV10", "program": "our DFT code", "energy_above_hull_meV_per_atom": 28, "magnetic_order": "none"}, "notes_on_the_results": {"notes": ["Energies are from the valence-band top, and states are counted down to −12 eV, or −17 for Rb 4p, K 3p, As 4s and As 4p. A shell may have gaps between its marks, so its centre is a mean and needn't be a level. Weight in a distant band can pull a mark far out, and the centre too.", "The highest energy at which Rb 4p holds most of the states is −11.20 eV, and the next band begins 0.80 eV above that. The highest energy at which K 3p holds most of the states is −14.85 eV, and the next band begins 3.20 eV above that.", "The rest of the states lies in shells that aren't named, such as most elements' outer s, or in no orbital, as between the atoms. At the conduction-band bottom it is so large that the named shells are a poor description. Most metals' empty p shells aren't projected on, so their neighbours' counts and shares take in part of that weight."]}, "run_times": {"this_property": ["Our DFT code, r²SCAN+rVV10 single point with density of states (8 atoms, 5×5×5 k-mesh, 11×11×11 k-mesh for the density of states): 16 s on 16 vCPUs (Intel Xeon)."]}}